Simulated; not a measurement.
{"formula": "Hg3VO2F6", "space_group": "C2/m", "property": "refractive index and optical absorption", "method": {"name": "r²SCAN+U+rVV10 by independent particles, moved to HSE06's gap, without excitons, local fields, phonons or spin–orbit coupling", "program": "dft", "known_error": "We have no test on magnets, and in our tests on 54 other crystals with direct gaps over 1.2 eV, it missed the refractive index measured below the gap by 3% on average."}, "notes": ["The onsets share the error of HSE06's gap. In our tests on seven magnetic oxides of Ti or V, HSE06's gap was 0.9 to 2.2 eV wider than the measured one.", "The remaining notes are on the crystal's structure and ground state.", "In our tests on five chlorides and bromides, the gap in r²SCAN with a U was up to 1.5 eV too narrow. We have tested no fluoride, whose gap may be several eV too narrow.", "r²SCAN+U+rVV10 can choose the wrong magnetic order, or give one to a crystal that really has none.", "A U can give moments to a compound with one d electron that really has none, as it does the metal SrVO₃, and VO₂, whose ions really pair."], "caution": "Some of these results are doubtful; see the notes after them.", "values": {"refractive_index_at_long_wavelengths": 1.82, "electronic_permittivity": 3.32, "refractive_index_at_589_nm": 1.86, "refractive_index_at_589_nm_by_polarisation": {"at 5° from c": 1.72, "along b": 1.9, "nearly perpendicular to the bc plane": 1.96}, "birefringence_at_long_wavelengths": 0.217, "birefringence_at_589_nm": 0.245, "abbe_number": null, "onset_of_direct_absorption_at_1_per_μm_eV": 3.15, "onset_above_band_gap_eV": 0.51, "onset_of_direct_absorption_at_10_per_μm_eV": 4.93, "direct_absorption_at_589_nm_per_μm": 0, "efficiency_of_an_ideal_solar_cell_0.5_μm_thick_by_direct_absorption_percent": 3.1}, "structure": {"cell": {"a": 12.231, "b": 6.838, "c": 4.522, "beta": 106.14}, "sites": [["Hg", "2a", 0, 0, 0], ["Hg", "4e", 0.25, 0.25, 0], ["V", "2d", 0, 0.5, 0.5], ["O", "4i", 0.1696, 0, 0.0695], ["F", "4i", 0.4099, 0, 0.0948], ["F", "8j", 0.0926, 0.3023, 0.4285]], "relaxed_in": "r²SCAN+U+rVV10 (U = 1 eV on V)", "starting_structure": "a calculated one from the Alexandria database"}, "ground_state": {"method": "r²SCAN+U+rVV10", "program": "dft", "energy_above_hull_meV_per_atom": 25, "magnetic_order": "ferromagnetic", "kind_of_order_is_decided_in_this_method": false}, "notes_on_the_results": {"notes": ["Every transition is moved up by 1.77 eV, which makes the least direct gap 2.69 eV, as in HSE06. The band gap in HSE06 is 2.64 eV, and without a phonon or the flip of a spin nothing is absorbed between the two.", "The transition across r²SCAN+U+rVV10's least direct gap, at Γ, is forbidden or nearly so: its Kane energy 2|p|²/m is under 0.01 eV. The first transition at that point whose mean Kane energy is 1 eV or more lies 2.60 eV higher.", "Direct absorption that is under 1 per μm, but can still matter in a thick piece, begins at the least direct gap of 2.69 eV.", "Some polarisation reaches 1 per μm at 2.97 eV, and at 4.45 eV all of them do, a spread of 1.48 eV. The first polarisation lies nearly perpendicular to the bc plane and the last at 10° from c, 88° apart. In between, the strongest absorption falls back to 2.0 per μm, at 3.44 eV.", "Up to 10 eV, the mean ε₂, smoothed by 0.1 eV, has peaks of 0.86 at 5.0 eV and 3.7 at 7.4 eV.", "The mean index rises by 0.0337 from 656 to 486 nm, for an Abbe number of 25.5, which doesn't count, since the crystal absorbs at or near those wavelengths.", "Sunlight (AM1.5G) offers 4.6 mA/cm² above the band gap of 2.64 eV, of which a film 500 nm thick on a mirror, with no reflection at its front, absorbs 1.5. With only the radiative loss of a perfect absorber with that gap, a film's efficiency would be 3.1%. That is as uncertain as the absorption near the edge.", "The shift exceeds the gap that it corrects, so the strength of the absorption near the edge is uncertain. Where that absorption is strong, the index is uncertain too, even at long wavelengths. In a magnet one shift for all transitions is crude, and those within an ion's own shell, which colour many such crystals, are missing. Local fields would lower the index and the absorption most for light polarised perpendicular to its layers. In our tests on four layered semiconductors, that index less the one within the layers was 0.2 to 0.6 too high, so a large birefringence may be half the real one, and a small one many times too small or of the wrong sign. If p, d or f levels of Hg form a band edge, spin–orbit coupling mixes them, which can brighten a weak or forbidden transition, though not one that parity forbids, and can shrink the spread between polarisations.", "The remaining notes are on the crystal's structure and ground state.", "The crystal lies 25 meV per atom above another structure of this formula, one from our own calculations in space group R-3m.", "The magnetic order is undecided, since the lowest states are too close to rank with confidence."]}, "run_times": {"this_property": ["HSE06 single point with band energies (12 atoms, 36 k-points, bands at 6 k-points, spin-polarised): 38 s on 16 vCPUs (AMD EPYC).", "r²SCAN+U+rVV10 single point with independent-particle optics (12 atoms, 216 k-points, 108 bands, k·p interpolation between the k-points, spin-polarised): 50 s on 16 vCPUs (AMD EPYC).", "r²SCAN+U+rVV10 single point with independent-particle optics (12 atoms, 216 k-points, 1 k-point for the optics, 22 empty bands, spin-polarised): 68 s on 16 vCPUs (AMD EPYC).", "Together these used 42 vCPU-minutes."]}}